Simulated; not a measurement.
{"formula": "Tl5GaI6", "space_group": "C2/m", "property": "orbital make-up of the electronic states", "method": {"name": "r²SCAN+rVV10, with Löwdin's projections of the states", "program": "our DFT code", "known_error": "In our tests on 61 crystals, our DFT code and VASP agreed within 0.05 eV on a centre and 1 point on a share nine times in ten, but another choice of orbitals often changes a share by 10 to 60% of itself, and typically moves a centre by 0.1 eV, or by 0.3 for an early metal's d and 0.7 for a metal's p."}, "notes": ["Our DFT code projects the states on free atoms' orbitals, made orthogonal by Löwdin's method, and our own script averages over energy, so counts and shares are approximate.", "A shell's centre is the mean energy of the middle 80% of its filled states, over all its element's atoms, and its marks are the means around their 10% and 90% points. Its count includes its share of the bonds, so a formally empty shell has one too.", "Energies are from the valence-band top, and states are counted down to −17 eV. A shell may have gaps between its marks, so its centre is a mean and needn't be a level. Weight in a distant band can pull a mark far out, and the centre too.", "The shares of the highest filled and the lowest empty state are means over any states that are degenerate with them. Those within 0.3 eV can differ, since a flatter band nearby can outweigh that state.", "The rest of the states lies in shells that aren't named, such as most elements' outer s, or in no orbital, as between the atoms.", "These states are calculated without spin–orbit coupling, which would split I 5p and Tl 6p.", "The remaining notes are on the crystal's structure and ground state.", "Without spin–orbit coupling, the gap in r²SCAN+rVV10 of a halide of Tl or Pb is typically about 10% too narrow.", "With spin–orbit coupling a gap in r²SCAN+rVV10 is usually too narrow, so it needn't be nearer the real one than the gap without."], "structure": {"cell": {"a": 8.45, "b": 14.548, "c": 8.419, "beta": 109.35}, "sites": [["Tl", "2a", 0, 0, 0], ["Tl", "4g", 0, 0.3268, 0], ["Tl", "4h", 0, 0.1637, 0.5], ["Ga", "2d", 0, 0.5, 0.5], ["I", "4i", 0.2646, 0, 0.7512], ["I", "8j", 0.2387, 0.3397, 0.7393]], "relaxed_in": "r²SCAN+rVV10", "starting_structure": "a calculated one from the Alexandria database"}, "values": {"filled_shells": {"Tl 6s": {"electrons_per_atom": 2.0, "centre_eV": -4.41, "lower_mark_eV": -5.5, "upper_mark_eV": -0.8}, "Tl 6p": {"electrons_per_atom": 1.0, "centre_eV": null, "lower_mark_eV": null, "upper_mark_eV": -1.3}, "Ga 4s": {"electrons_per_atom": 2.0, "centre_eV": -3.53, "lower_mark_eV": -5.2, "upper_mark_eV": -0.4}, "Ga 4p": {"electrons_per_atom": 1.0, "centre_eV": null, "lower_mark_eV": null, "upper_mark_eV": -1.5}, "I 5p": {"electrons_per_atom": 5.2, "centre_eV": -1.94, "lower_mark_eV": -4.0, "upper_mark_eV": -0.8}}, "shares_within_0.3_eV_of_the_valence_band_top_percent": {"I 5p": 60, "Ga 4s": 18, "Tl 6s": 17, "Tl 6p": 4, "the rest": 1}, "shares_within_0.3_eV_of_the_conduction_band_bottom_percent": {"Tl 6p": 66, "Ga 4p": 14, "I 5p": 3, "Tl 6s": 1, "the rest": 16}, "shares_of_the_highest_filled_state_percent": {"I 5p": 62, "Tl 6s": 22, "Ga 4s": 15, "the rest": 1}, "shares_of_the_lowest_empty_state_percent": {"Tl 6p": 68, "Ga 4p": 14, "the rest": 18}}, "ground_state": {"method": "r²SCAN+rVV10", "program": "our DFT code", "energy_above_hull_meV_per_atom": 50, "magnetic_order": "none"}, "notes_on_the_results": {"notes": ["Part of Tl 6p lies far down, among the s bands, which pull its lower mark down to −12.3 eV, and can pull its centre too, which comes out at −3.71 eV, so neither is given as a value.", "Part of Ga 4p lies far down, among the s bands, which pull its lower mark down to −12.3 eV, and can pull its centre too, which comes out at −3.51 eV, so neither is given as a value."]}, "run_times": {"this_property": ["Our DFT code, r²SCAN+rVV10 single point with density of states (12 atoms, 4×4×4 k-mesh, 448-point k-mesh for the density of states): 86 s on 16 vCPUs (Intel Xeon)."]}}